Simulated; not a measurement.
{"formula": "CuMoSbO6", "space_group": "P4_2nm", "property": "Bader charges", "method": {"name": "r²SCAN+U (U = 2.7 eV on Mo), with Bader's analysis of the density", "program": "our DFT code", "known_error": "In our tests on over 100 crystals, our DFT code's and VASP's mean charges of an element differed by 0.01 e in the median, and by about 0.3 e at most, in perchlorates, where our DFT code's match a calculation with all the electrons."}, "notes": ["A Bader charge is not an oxidation state: in a salt it's usually smaller, and in an alloy it also counts how the atoms share the space.", "Our own script averages the atoms' charges, and gives any maximum of the density on a bond between two like atoms of a non-metal or metalloid to those atoms.", "The values leave out spin–orbit coupling.", "The remaining notes are on the crystal's structure and ground state.", "r²SCAN binds monovalent Cu in oxides too weakly against divalent Cu and the metal, by about 0.1 eV for each Cu atom in our test against measurement. So it makes Cu₂O unstable against CuO and Cu, though the real one is stable.", "The gap in r²SCAN+U may be too narrow, but a U on Mo or W can also open a gap in a crystal that is really a metal.", "r²SCAN+U can choose the wrong magnetic order, or give one to a crystal that really has none."], "structure": {"cell": {"a": 4.576, "c": 9.474}, "sites": [["Cu", "2a", 0, 0, 0], ["Mo", "2a", 0, 0, 0.3344], ["Sb", "2a", 0, 0, 0.6651], ["O", "4c", 0.1948, 0.1948, 0.4983], ["O", "4c", 0.1998, 0.1998, 0.1727], ["O", "4c", 0.2066, 0.2066, 0.8227]], "relaxed_in": "r²SCAN+U (U = 2.7 eV on Mo)", "starting_structure": "a calculated one from the Alexandria database"}, "values": {"mean_charges_e": {"Cu": 1.31, "Mo": 2.71, "Sb": 3.08, "O": -1.18}, "mean_basin_volumes_Å3": {"Cu": 8.8, "Mo": 9.4, "Sb": 9.0, "O": 12.0}}, "ground_state": {"method": "r²SCAN+U", "program": "our DFT code", "energy_above_hull_meV_per_atom": 13, "magnetic_order": "ferrimagnetic"}, "run_times": {"this_property": ["Our DFT code, r²SCAN+U single point with Bader charges (18 atoms, 200 k-points, spin-polarised): 2.6 min on 4 vCPUs (AMD EPYC)."]}}